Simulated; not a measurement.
{"formula": "Ba(IO3)F", "space_group": "P2_1/c", "property": "electric field gradients and quadrupole couplings", "method": {"name": "r²SCAN+rVV10", "program": "dft", "known_error": "In our tests on 74 crystals, 83 quadrupole couplings of various elements lay typically 10% from the measured ones, and within 25% four times in five, though small ones can be far off."}, "notes": ["The gradients are for atoms at rest. Vzz is the tensor's principal value of largest size. A coupling is the size of eQVzz/h, for the isotope's tabulated quadrupole moment Q (Stone, IAEA, INDC(NDS)-0833, 2021). A site's number counts its element's sites in the structure's order.", "Spin–orbit coupling is left out, which can move the gradients at and beside I. In our tests it moved some heavy elements' by next to nothing, and Bi's in Bi₂Se₃ by over half.", "The remaining notes are on the crystal's structure and ground state.", "The gap in r²SCAN+rVV10 is typically 20 to 30% too narrow, by our tests."], "structure": {"cell": {"a": 10.502, "b": 6.323, "c": 5.939, "beta": 90.94}, "sites": [["Ba", "4e", 0.1406, 0.0121, 0.2522], ["I", "4e", 0.3773, 0.5199, 0.216], ["O", "4e", 0.2143, 0.0554, 0.7739], ["O", "4e", 0.3355, 0.7307, 0.5804], ["O", "4e", 0.393, 0.1405, 0.4616], ["F", "4e", 0.0092, 0.7509, 0.4979]], "relaxed_in": "r²SCAN+rVV10", "starting_structure": "a calculated one from the Open Quantum Materials Database"}, "values": {"sites": {"Ba": {"Vzz_1e21_V_per_m2": -5.36, "asymmetry": 0.64, "isotope": "137Ba", "quadrupole_coupling_size_MHz": 30.6, "highest_NQR_line_MHz": 16.3}, "I": {"Vzz_1e21_V_per_m2": -55.9, "asymmetry": 0.06, "Vzz_axis": "at 55° to its shortest bond (to O)", "isotope": "127I", "quadrupole_coupling_size_MHz": 929, "highest_NQR_line_MHz": 279}, "O1": {"Vzz_1e21_V_per_m2": 14.8, "asymmetry": 0.05, "isotope": "17O", "quadrupole_coupling_size_MHz": 9.18, "highest_NQR_line_MHz": 2.75}, "O2": {"Vzz_1e21_V_per_m2": 14.8, "asymmetry": 0.04, "isotope": "17O", "quadrupole_coupling_size_MHz": 9.15, "highest_NQR_line_MHz": 2.74}, "O3": {"Vzz_1e21_V_per_m2": 14.0, "asymmetry": 0.1, "isotope": "17O", "quadrupole_coupling_size_MHz": 8.64, "highest_NQR_line_MHz": 2.59}, "F": {"Vzz_1e21_V_per_m2": -0.75, "asymmetry": 0.38}}}, "ground_state": {"method": "r²SCAN+rVV10", "program": "dft", "energy_above_hull_meV_per_atom": 0, "magnetic_order": "none"}, "notes_on_the_results": {"notes": ["Among the atoms of I, Vzz lies along 2 different directions.", "By Löwdin's projections, I's p orbital along the axis of Vzz holds 1.19 electrons, and the two across it 0.84 each on average. These counts move charge from anions to cations, so they compare only between sites with like neighbours, and to about 0.03 electron. In our tests such counts followed large changes of a gradient, but not always those of about 10%."]}, "run_times": {"this_property": ["r²SCAN+rVV10 single point with electric field gradients (24 atoms, 100 k-points): 13 s on 16 vCPUs (Intel Xeon).", "r²SCAN+rVV10 single point (24 atoms, 100 k-points): 32 s on 16 vCPUs (Intel Xeon).", "Together these used 12 vCPU-minutes."]}}